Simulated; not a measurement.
{"formula": "Rb2PbNpO6", "space_group": "Fm-3m", "property": "refractive index and optical absorption", "method": {"name": "r²SCAN by independent particles, moved to HSE06's gap, without excitons, local fields, phonons or spin–orbit coupling", "program": "dft", "known_error": "We have no test on magnets, and in our tests on 54 other crystals with direct gaps over 1.2 eV, it missed the refractive index measured below the gap by 3% on average."}, "notes": ["Spin–orbit coupling, which is left out, splits a partly filled f shell, and may change the gap and this spectrum markedly.", "The onsets share the error of HSE06's gap. We have no test on such magnets, and in our tests on four magnetic dioxides of actinides HSE06 missed the measured gap by 0.3 eV on average.", "The remaining notes are on the crystal's structure and ground state.", "A partly filled 5f shell has several states in r²SCAN, and a calculation can end in one that is up to 0.1 eV per atom above the lowest, with another gap and another ranking of the magnetic orders.", "The ground state's moments on neptunium are the spins alone, without the orbital moments that spin–orbit coupling brings. The real moments on neptunium, and their order, may be quite different, or they may vanish.", "r²SCAN puts the filled 5f levels of neptunium too high and the empty ones too low, so the real gap may be much wider than r²SCAN's, as it was by 1.5 to 2 eV in our tests of three dioxides.", "r²SCAN can choose the wrong magnetic order, or give one to a crystal that really has none."], "caution": "Some of these results are doubtful; see the notes after them.", "structure": {"cell": {"a": 8.524}, "sites": [["Rb", "8c", 0.25, 0.25, 0.25], ["Pb", "4a", 0, 0, 0], ["Np", "4b", 0.5, 0.5, 0.5], ["O", "24e", 0.258, 0, 0]], "relaxed_in": "r²SCAN", "starting_structure": "a calculated one from the Alexandria database"}, "values": {"refractive_index_at_long_wavelengths": 2.24, "electronic_permittivity": 5.04, "refractive_index_at_589_nm": 2.38, "abbe_number": null, "onset_of_direct_absorption_at_1_per_μm_eV": 2.94, "onset_above_band_gap_eV": 0.49, "onset_of_direct_absorption_at_10_per_μm_eV": 3.22, "direct_absorption_at_589_nm_per_μm": 0, "efficiency_of_an_ideal_solar_cell_0.5_μm_thick_by_direct_absorption_percent": 4.7}, "ground_state": {"method": "r²SCAN", "program": "dft", "energy_above_hull_meV_per_atom": 22, "magnetic_order": "antiferromagnetic"}, "notes_on_the_results": {"notes": ["Every transition is moved up by 1.19 eV, which makes the least direct gap 2.45 eV, as in HSE06. That is also its band gap.", "The transition across r²SCAN's least direct gap is forbidden or nearly so: its Kane energy 2|p|²/m is under 0.01 eV. The first transition at that point whose mean Kane energy is 1 eV or more lies 2.45 eV higher.", "Direct absorption that is under 1 per μm, but can still matter in a thick piece, begins at the least direct gap of 2.45 eV.", "Some polarisation reaches 1 per μm at 2.90 eV, and at 3.02 eV all of them do, a spread of 0.12 eV.", "Up to 9 eV, the mean ε₂, smoothed by 0.1 eV, has peaks of 5.8 at 4.2 eV, 7.2 at 5.4 eV and 8.3 at 6.3 eV.", "The mean index rises by 0.1304 from 656 to 486 nm, for an Abbe number of 10.6, which doesn't count, since the crystal absorbs at or near those wavelengths.", "Sunlight (AM1.5G) offers 6.8 mA/cm² above the band gap of 2.45 eV, of which a film 500 nm thick on a mirror, with no reflection at its front, absorbs 2.4. With only the radiative loss of a perfect absorber with that gap, a film's efficiency would be 4.7%.", "In a magnet one shift for all transitions is crude, and those within an ion's own shell, which colour many such crystals, are missing. Its magnetic order, with its orbitals, has less symmetry than the given structure, and so adds to any difference between polarisations. Domains, or warmth, would average that part out. With Pb and Np, spin–orbit coupling could lower the edge by anything from almost nothing to about 1.2 eV, and no value from this spectrum is corrected for that. If p, d or f levels of Pb and Np form a band edge, spin–orbit coupling mixes them, which can brighten a weak or forbidden transition, though not one that parity forbids, and can shrink the spread between polarisations. r²SCAN misplaces the f levels of Np, so the transitions from or to them are unreliable.", "The order of its spins splits polarisations that the given structure makes alike, so the spread of the onsets is unsure, and the birefringence may owe something to that order."]}, "run_times": {"this_property": ["HSE06 single point with band energies, 2 runs (20 atoms, 32 k-points, bands at 1 k-point, spin-polarised): 82 to 99 s each on 16 vCPUs (AMD EPYC).", "PBEsol+U single point, 2 runs (20 atoms, 8 k-points, spin-polarised): 14 to 17 s each on 4 vCPUs (Intel Xeon).", "PBEsol+U search for the lowest filling of the orbitals (20 atoms, 8 k-points, spin-polarised, light settings): 9 s on 4 vCPUs (Intel Xeon).", "r²SCAN single point with independent-particle optics (20 atoms, 108 k-points, 89 empty bands, k·p interpolation between the k-points, spin-polarised): 15 min on 4 vCPUs (Intel Xeon).", "r²SCAN single point with independent-particle optics (20 atoms, 108 k-points, 1 k-point for the optics, 51 empty bands, spin-polarised): 15 s on 16 vCPUs (AMD EPYC).", "Together these used 1.9 vCPU-hours."]}}